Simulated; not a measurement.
{"formula": "Ni2MnIn", "space_group": "Fm-3m", "property": "relaxed structure and ground state", "method": {"name": "PBE", "program": "VASP 6.6.1", "in_general": "The crystal is relaxed with density functional theory in VASP, a plane-wave PAW code, using PBE, a GGA functional, with spin. DFT starts from a learned potential's guess (PET-MAD or PET-OMat) where that lies near the starting structure, and from the starting structure too where the guess goes far. A few collinear magnetic orders are tried wherever a moment survives, and the relaxation keeps the starting symmetry unless such an order lowers it. All this is at 0 K, for perfectly ordered crystals, without zero-point energy, spin–orbit coupling, a Hubbard U or long-range dispersion forces. VASP gives the energies, forces and stresses, and our own optimiser moves the atoms and the cell, with the stress corrected for the finite cutoff."}, "structure": {"cell": {"a": 6.062}, "sites": [["Ni", "8c", 0.25, 0.25, 0.25], ["Mn", "4a", 0, 0, 0], ["In", "4b", 0.5, 0.5, 0.5]], "relaxed_in": "PBE", "starting_structure": "a measured one from the Crystallography Open Database", "before_relaxation": {"space_group": "Fm-3m", "cell": {"a": 6.075}, "sites": [["Ni", "8c", 0.25, 0.25, 0.25], ["Mn", "4a", 0, 0, 0], ["In", "4b", 0.5, 0.5, 0.5]]}}, "values": {"volume_Å3_per_atom": 13.92, "density_g_per_cm3": 8.56, "formation_energy_eV_per_atom": -0.076, "band_gap_eV": 0.0, "magnetic_order": "ferromagnetic", "net_spin_moment_μB_per_formula_unit": 4.23, "largest_atomic_spin_moment_μB": 3.53}, "measured": ["Measured at an unlisted temperature: a = 6.075 Å (Buschow et al., Journal of Magnetism and Magnetic Materials 38, 1, 1983; COD 1537968). The relaxed volume is 0.6% smaller."], "notes_on_the_results": {"notes": ["Relaxed Ni₂MnIn: space group Fm-3m, 4 atoms in the primitive cell, 13.92 Å³ per atom, 8.56 g/cm³", "Neighbours: Ni has 4 Mn at 2.62 Å, 4 In at 2.62 Å and 6 Ni at 3.03 Å. Mn has 8 Ni at 2.62 Å and 6 In at 3.03 Å. In has 8 Ni at 2.62 Å and 6 Mn at 3.03 Å.", "Formation energy: −0.076 eV per atom, from ferromagnetic fcc Ni (space group Fm-3m), α-Mn (space group I-43m, taken as ferrimagnetic, unlike the real metal) and tetragonal In (space group I4/mmm).", "Magnetism: ferromagnetic, with a net moment of 4.23 μB per formula unit (μ₀M = 0.886 T). The moments within atomic spheres, whose radii are about 0.4 of each atom's shortest bond and so grow with it, are Ni 0.34, Mn 3.53 μB.", "This is the lowest state found from six collinear starts. On the structure relaxed from parallel spins, rougher runs with fewer k-points give the states these energies in meV per Mn, by the share of Mn–Mn pairs that are opposed: parallel, 0; 1/4 at 4.29 Å and half at 6.06 Å, +41; 2/3 at 4.29 Å and 1/3 at 6.06 Å, +50; half at 4.29 Å and all at 6.06 Å, +51. With each relaxed and with the full k-points, the best other state of short period lies 54 meV per Mn higher. An order that turns over less often, as with two layers up and two down, or unevenly, as with one spin in four, lies closer to parallel spins, at +41 meV per Mn in the rougher runs, but isn't counted as the best other state. The list leaves out further states, from +57 up.", "Band gap (PBE): none, so it is a metal. The density of states at the Fermi level, averaged over about 0.1 eV, is 0.68 per eV per atom. Its spin polarisation is 33%, in favour of the minority spin."]}, "run_times": {"this_calculation": ["VASP, PBE single point, 7 runs (spin-polarised): from 17 s (4 atoms, 432 k-points, light settings) to 3.6 min (8 atoms, 500 k-points) on 16 vCPUs, summing to 7.9 min.", "VASP, PBE single point, 2 runs (16 atoms, 128 k-points, spin-polarised, light settings): 2.5 to 2.9 min each on 32 vCPUs (Intel Xeon).", "The learned potential PET-OMat, finite-difference Hessian to precondition DFT's relaxation, 3 runs: from 7 s (4 atoms) to 12 s (8 atoms) on 4 vCPUs (Intel Xeon), summing to 27 s.", "VASP, PBE relaxation, 3 runs (spin-polarised, 2 steps): from 67 s (4 atoms, 7×7×7 k-mesh) to 5.9 min (8 atoms, 500 k-points) on 16 vCPUs, summing to 8.4 min.", "VASP, PBE single point with band energies (4 atoms, 2,000 k-points, bands at 72 k-points, spin-polarised): 90 s on 16 vCPUs (AMD EPYC).", "Together these used 7.7 vCPU-hours."]}}